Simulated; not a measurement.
{"formula": "Ba2Ge5Si3O18", "space_group": "P-6", "property": "Seebeck coefficient against doping and temperature", "of": {"carriers": "holes"}, "method": {"name": "Boltzmann equation at a constant relaxation time, on HSE06's bands with spin–orbit coupling, as our own script fitted them to its levels and r²SCAN's", "program": "The DFT code and BoltzTraP2 26.3.1", "known_error": "In our only tests with gaps over 1 eV in r²SCAN, on three oxides and TiCoSb, whose gaps reach 2.2 eV, it fell short of all 14 measured coefficients, typically by a third. Our checks add no k-points between the lines that a note describes, so a value can occasionally be off by several times what they show, above all where many bands cross near an edge, as in a supercell."}, "notes": ["Each mass is that of one parabolic band with as many holes and the same conductivity or Seebeck coefficient.", "The values without an axis are for grains of all orientations side by side.", "While one sign of carrier conducts, the coefficient depends on how the relaxation time changes with energy, and not on its length. The second set of values has scattering in proportion to the density of states, which in doped crystals missed measurements by more, nearly always falling short, and sometimes had the wrong sign.", "Doping only moves the Fermi level in the static crystal's bands, which is crude at 10²¹ per cm³. Phonon drag and polarons are left out, and whether the crystal can be so doped or so heated isn't calculated.", "The remaining notes are on the crystal's structure and ground state.", "The gap in r²SCAN is typically 20 to 30% too narrow, by our tests."], "caution": "Some of these results are doubtful; see the notes after them.", "structure": {"cell": {"a": 6.692, "c": 9.763}, "sites": [["Ba", "2g", 0, 0, 0.2532], ["Ge", "2h", "1/3", "2/3", 0.2579], ["Ge", "3j", 0.4496, 0.0247, 0], ["Si", "3k", 0.457, 0.4153, 0.5], ["O", "3j", 0.3845, 0.2518, 0], ["O", "3k", 0.4105, 0.1481, 0.5], ["O", "6l", 0.0987, 0.6666, 0.3628], ["O", "6l", 0.1152, 0.4237, 0.1487]], "relaxed_in": "r²SCAN", "starting_structure": "a calculated one from the Materials Project"}, "values": {"net_doping_per_cm3": [1e+18, 1e+19, 1e+20, 1e+21], "seebeck_coefficient_microvolt_per_K": {"300 K": [701, 502, 304, 107], "600 K": [754, 556, 357, 159], "900 K": [787, 588, 390, 192]}, "seebeck_coefficient_with_scattering_by_density_of_states_microvolt_per_K": {"300 K": [691, 492, 294, 93], "600 K": [734, 536, 337, 135], "900 K": [764, 566, 367, 167]}, "seebeck_coefficient_by_axis_microvolt_per_K": {"a": {"300 K": [694, 495, 297, 105], "600 K": [750, 551, 353, 155], "900 K": [778, 580, 381, 182]}, "c": {"300 K": [705, 506, 308, 109], "600 K": [756, 558, 360, 161], "900 K": [792, 593, 395, 198]}}, "conductivity_over_relaxation_time_1e18_per_ohm_m_s": {"300 K": [0.008, 0.08, 0.79, 7.0], "600 K": [0.006, 0.06, 0.6, 5.3], "900 K": [0.0045, 0.045, 0.45, 4.1]}, "conductivity_over_relaxation_time_by_axis_1e18_per_ohm_m_s": {"a": {"300 K": [0.0045, 0.045, 0.44, 3.7], "600 K": [0.0032, 0.032, 0.32, 2.8], "900 K": [0.0024, 0.024, 0.23, 2.1]}, "c": {"300 K": [0.015, 0.15, 1.5, 14], "600 K": [0.012, 0.12, 1.1, 10], "900 K": [0.0089, 0.089, 0.88, 8.0]}}, "fermi_level_below_the_valence_band_top_eV": {"300 K": [-0.16, -0.1, -0.04, 0.04], "600 K": [-0.36, -0.24, -0.12, 0.01], "900 K": [-0.59, -0.41, -0.23, -0.04]}, "conductivity_mass_in_electron_masses": {"300 K": [3.5, 3.5, 3.5, 4.0], "600 K": [4.7, 4.7, 4.7, 5.3], "900 K": [6.2, 6.2, 6.3, 6.9]}, "seebeck_mass_in_electron_masses": {"300 K": [5.0, 5.0, 4.9, 3.9], "600 K": [3.8, 3.8, 3.7, 3.3], "900 K": [3.2, 3.2, 3.2, 3.0]}, "highest_power_factor_over_relaxation_time_1e10_W_per_m_K2_s": {"300 K": 10, "600 K": 14, "900 K": 15}, "doping_at_that_power_factor_per_cm3": {"300 K": 4e+20, "600 K": 7e+20, "900 K": 1e+21}, "seebeck_coefficient_at_that_power_factor_microvolt_per_K": {"300 K": 182, "600 K": 188, "900 K": 192}, "gap_of_these_bands_eV": 5.33}, "ground_state": {"method": "r²SCAN", "program": "dft", "energy_above_hull_meV_per_atom": 12, "magnetic_order": "none"}, "notes_on_the_results": {"notes": ["The bands are r²SCAN's, corrected by a fit to HSE06's own levels at 36 k-points. Near the edges the fit misses a point that is left out of it by about 2 meV, on average.", "The bands have a gap of 5.33 eV, against a gap of 4.16 eV in r²SCAN with spin–orbit coupling.", "Within 0.3 eV of their top, the valence bands have maxima at M (one valley, in one spin–orbit branch), at M (3 valleys, in one spin–orbit branch), at K (2 valleys, 0.10 eV lower) and at Γ (one valley, 0.23 eV lower). Valleys with a barrier of under 15 meV between them count as one. Where the coupling parts the spins, a valley that is named for a point may lie beside it. Where two bands cross, the interpolation can make the crossing look like a valley.", "The sums count the calculated bands' states within 1.2 eV of the band edges, with BoltzTraP2's limit on the Fermi function's argument (fd._FD_XMAX) set to 60. For the second set, our script finds the mean squared velocity at each energy in bins of 0.005 meV, on up to eight randomly shifted k-meshes.", "BoltzTraP2 interpolated the bands from 243 k-points that symmetry leaves distinct, and misses further points near the edges by about 1 meV. The crystal's lattice planes lie up to 9.8 Å apart, so each k-point near a band edge was put on a line of 16 across the zone, at right angles to those planes. As a check, the sums were repeated with lines of half as many, and with a Fourier series that is smoother from one line to the next, each time with other random shifts. That changes the given tables of Seebeck coefficients and conductivities by 1% or less, with a coefficient's size taken as at least 86 μV/K and at most 500.", "The highest power factor is sought among the dopings of 10¹⁷ to 10²¹ per cm³ that give the coefficient the carriers' own sign, and leave the Fermi level within 0.5 eV of the gap. At 900 K it is still rising at one of those limits."]}, "run_times": {"this_property": ["r²SCAN+SOC single point with band energies, 5 runs (28 atoms, 48 k-points): from 23 s (bands at 3 k-points) to 2.8 min (bands at 57 k-points) on 16 vCPUs (Intel Xeon), summing to 7.0 min.", "Gaussian-process model of a hybrid's correction to the bands, 3 runs: 1 to 2 s each on 4 vCPUs (AMD EPYC), summing to 4 s.", "HSE06+SOC single point with band energies, 5 runs (28 atoms, 18 k-points, bands at 6 k-points, light settings): 4.7 to 6.0 min each on 32 vCPUs (Intel Xeon), summing to 26 min.", "r²SCAN+SOC single point with band energies, 3 runs (28 atoms, 48 k-points, bands at 56 k-points): 1.9 to 2.6 min each on 16 vCPUs (Intel Xeon), summing to 6.6 min.", "BoltzTraP2, band interpolation and Boltzmann transport, 3 runs (28 atoms, 28 bands): from 37 s (243 irreducible k-points) to 40 s (143 irreducible k-points) on 4 vCPUs (Intel Xeon), summing to 1.9 min.", "BoltzTraP2, band interpolation and search for valleys (28 atoms, 28 bands, 81 irreducible k-points): 3 s on 4 vCPUs (Intel Xeon).", "Together these used 18 vCPU-hours."]}}